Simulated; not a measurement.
{"formula": "Fe2WO6", "space_group": "Pbcn", "property": "electronic permittivity and Born charges", "method": {"name": "HSE06 perturbation theory, with the ions held, on the structure from r²SCAN+U (U = 2.5 eV on Fe and 3 eV on W), in its magnetic order", "program": "dft", "known_error": "In our tests of HSE06 on 15 magnetic insulators, beside four in which it gave no value or didn't finish, the electronic permittivity was typically 6% from the measured one, and no crystal's mean error was much over 10%, except in two compounds of Eu, whose values were 20 and 51% too high."}, "notes": ["The indices and the reflectance, at normal incidence, hold well below the gap and above the vibrations, and the polarisability is by Clausius and Mossotti's relation. A single permittivity is a mean over directions, and the single index and the reflectance follow from the mean electronic permittivity. The principal indices are listed lowest first, and the birefringence is their spread.", "Tensors have x along a and y in the plane of a and b, and a Born tensor is that of the atom at its site's listed position, with a row for each direction of the field. An element's sites are numbered in the structure's order.", "The structure's stability wasn't tested in HSE06.", "The values leave out spin–orbit coupling.", "The remaining notes are on the crystal's structure and ground state.", "In our tests on oxides, the gap in r²SCAN with a U missed measured ones by 0.5 eV on average, and was about as often too wide as too narrow.", "r²SCAN+U can choose the wrong magnetic order, or give one to a crystal that really has none."], "caution": "Some of these results are doubtful; see the notes after them.", "values": {"electronic_permittivity": 6.13, "refractive_index": 2.48, "principal_refractive_indices": [2.408, 2.497, 2.52], "birefringence": 0.112, "reflectance_below_the_gap": 0.18, "electronic_polarisability_Å3_per_formula_unit": 14.4, "electronic_permittivity_tensor": [[6.35, 0, 0], [0, 5.8, 0], [0, 0, 6.24]], "born_charges_e": [{"site": "Fe1", "mean": 4.61, "tensor": [[5.13, 0, -0.33], [0, 4.08, 0], [-0.5, 0, 4.63]]}, {"site": "Fe2", "mean": 4.14, "tensor": [[3.78, 0, -0.53], [0, 4.23, 0], [0.05, 0, 4.4]]}, {"site": "W", "mean": 8.57, "tensor": [[8.7, 0, -0.09], [0, 8.19, 0], [0.04, 0, 8.81]]}, {"site": "O1", "mean": -2.84, "tensor": [[-2.69, 1.47, -0.29], [1.29, -3.17, -0.54], [-0.29, -0.75, -2.66]]}, {"site": "O2", "mean": -2.92, "tensor": [[-2.9, -0.62, -1.71], [-0.7, -2.07, -0.08], [-1.51, 0.12, -3.78]]}, {"site": "O3", "mean": -2.9, "tensor": [[-3.21, -1.66, -1.22], [-1.64, -3.0, -0.61], [-1.04, -0.45, -2.48]]}]}, "structure": {"cell": {"a": 4.576, "b": 16.739, "c": 4.977}, "sites": [["Fe", "4c", 0, 0.0554, 0.25], ["Fe", "4c", 0, 0.7247, 0.25], ["W", "4c", 0, 0.3858, 0.25], ["O", "8d", 0.2237, 0.2975, 0.0829], ["O", "8d", 0.2269, 0.3739, 0.5689], ["O", "8d", 0.2379, 0.0412, 0.5952]], "relaxed_in": "r²SCAN+U (U = 2.5 eV on Fe and 3 eV on W)", "starting_structure": "a measured one from the Crystallography Open Database"}, "ground_state": {"method": "r²SCAN+U", "program": "dft", "energy_above_hull_meV_per_atom": 10, "magnetic_order": "antiferromagnetic"}, "notes_on_the_results": {"notes": ["The field's k-mesh was a little too coarse. So HSE06's response is corrected by half of the change that PBEsol+U shows from that mesh to a converged one, since HSE06's electronic permittivity changed by about that share in our tests. Uncorrected, the mean electronic permittivity is 6.01."]}, "run_times": {"this_property": ["HSE06 single point (36 atoms, 12 k-points, spin-polarised): 59 s on 16 vCPUs (AMD EPYC).", "HSE06 DFPT permittivity and Born charges with their ground state (36 atoms, 12 k-points, spin-polarised): 29 min on 32 vCPUs (AMD EPYC).", "PBEsol+U single point (36 atoms, 24 k-points, spin-polarised): 43 s on 4 vCPUs (AMD EPYC).", "PBEsol+U single point (36 atoms, 112 k-points, spin-polarised): 36 s on 16 vCPUs (AMD EPYC).", "PBEsol+U single point with band energies, 2 runs (36 atoms, 112 k-points, spin-polarised): 66 s (bands at 40 k-points) and 73 s (bands at 78 k-points) on 16 vCPUs (AMD EPYC).", "PBEsol+U DFPT permittivity and Born charges with their ground state (36 atoms, 12 k-points, spin-polarised): 5.0 min on 16 vCPUs (AMD EPYC).", "PBEsol+U DFPT permittivity and Born charges with their ground state (36 atoms, 40 k-points, 160-point k-mesh for the field's response in a reduced basis, spin-polarised): 8.9 min on 32 vCPUs (AMD EPYC).", "Together these used 23 vCPU-hours."]}}